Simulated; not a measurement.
{"formula": "Mg3CdS4", "space_group": "P-43m", "property": "Seebeck coefficient against doping and temperature", "of": {"carriers": "holes"}, "method": {"name": "Boltzmann equation at a constant relaxation time, on r²SCAN's bands with spin–orbit coupling", "program": "The DFT code and BoltzTraP2 26.3.1", "known_error": "In our only tests with gaps over 1 eV in r²SCAN, on three oxides and TiCoSb, whose gaps reach 2.2 eV, it fell short of all 14 measured coefficients, typically by a third."}, "notes": ["BoltzTraP2 interpolated the bands from 101 k-points that symmetry leaves distinct, and misses further points near the edges by about 1 meV.", "Each mass is that of one parabolic band with as many holes and the same conductivity or Seebeck coefficient.", "While one sign of carrier conducts, the coefficient depends on how the relaxation time changes with energy, and not on its length. The second set of values has scattering in proportion to the density of states, which in doped crystals missed measurements by more, nearly always falling short, and sometimes had the wrong sign.", "Doping only moves the Fermi level in the static crystal's bands, which is crude at 10²¹ per cm³. Phonon drag and polarons are left out, and whether the crystal can be so doped or so heated isn't calculated.", "The remaining notes are on the crystal's structure and ground state.", "The gap in r²SCAN is typically 20 to 30% too narrow, by our tests."], "caution": "Some of these results are doubtful; see the notes after them.", "structure": {"cell": {"a": 5.714}, "sites": [["Mg", "3c", 0, 0.5, 0.5], ["Cd", "1a", 0, 0, 0], ["S", "4e", 0.2567, 0.2567, 0.2567]], "relaxed_in": "r²SCAN", "starting_structure": "a calculated one, made by putting other elements into a structure from the Materials Project or the Crystallography Open Database and relaxing it with the learned potential PET-OMat"}, "values": {"net_doping_per_cm3": [1e+18, 1e+19, 1e+20, 1e+21], "seebeck_coefficient_microvolt_per_K": {"300 K": [679, 482, 289, 124], "600 K": [781, 582, 385, 198], "900 K": [826, 628, 430, 235]}, "seebeck_coefficient_with_scattering_by_density_of_states_microvolt_per_K": {"300 K": [597, 401, 216, 82], "600 K": [710, 512, 317, 140], "900 K": [769, 570, 373, 185]}, "conductivity_over_relaxation_time_1e18_per_ohm_m_s": {"300 K": [0.017, 0.17, 1.7, 17], "600 K": [0.017, 0.17, 1.7, 17], "900 K": [0.015, 0.15, 1.5, 15]}, "fermi_level_below_the_valence_band_top_eV": {"300 K": [-0.13, -0.07, -0.01, 0.09], "600 K": [-0.33, -0.21, -0.09, 0.06], "900 K": [-0.55, -0.37, -0.19, 0.01]}, "conductivity_mass_in_electron_masses": {"300 K": [1.7, 1.7, 1.7, 1.6], "600 K": [1.7, 1.7, 1.7, 1.7], "900 K": [1.8, 1.8, 1.8, 1.9]}, "seebeck_mass_in_electron_masses": {"300 K": [4.2, 4.2, 4.3, 4.7], "600 K": [4.6, 4.6, 4.6, 4.7], "900 K": [4.4, 4.4, 4.4, 4.3]}, "highest_power_factor_over_relaxation_time_1e10_W_per_m_K2_s": {"300 K": 27, "600 K": 65, "900 K": 83}, "doping_at_that_power_factor_per_cm3": {"300 K": 1e+21, "600 K": 1e+21, "900 K": 1e+21}, "seebeck_coefficient_at_that_power_factor_microvolt_per_K": {"300 K": 124, "600 K": 198, "900 K": 235}, "gap_of_these_bands_eV": 3.26}, "ground_state": {"method": "r²SCAN", "program": "dft", "energy_above_hull_meV_per_atom": 24, "magnetic_order": "none"}, "notes_on_the_results": {"notes": ["The bands have a gap of 3.26 eV, against a gap of 3.29 eV without spin–orbit coupling.", "Within 0.3 eV of their top, the valence bands have maxima at Γ (one valley, shared by 2 bands), at Γ (one valley, 0.08 eV lower), at R (one valley, shared by 2 bands, 0.21 eV lower) and at R (one valley, 0.27 eV lower). Valleys with a barrier of under 15 meV between them count as one.", "The highest power factor is sought among the dopings of 10¹⁷ to 10²¹ per cm³ that give the coefficient the carriers' own sign, and leave the Fermi level within 0.5 eV of the gap. At 300, 600 and 900 K it is still rising at one of those limits."]}, "run_times": {"this_property": ["r²SCAN+SOC single point with band energies (8 atoms, 54 k-points, bands at 19 k-points): 19 s on 4 vCPUs (AMD EPYC).", "r²SCAN+SOC single point with band energies, 2 runs (8 atoms, 54 k-points): 9 s (bands at 33 k-points) and 14 s (bands at 77 k-points) on 16 vCPUs (AMD EPYC).", "BoltzTraP2, band interpolation and Boltzmann transport (8 atoms, 24 bands, 101 irreducible k-points): 7 s on 4 vCPUs (AMD EPYC).", "BoltzTraP2, band interpolation and search for valleys (8 atoms, 24 bands, 101 irreducible k-points): 3 s on 4 vCPUs (AMD EPYC).", "Together these used 8.1 vCPU-minutes."]}}